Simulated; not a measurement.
{"material": "amorphous La₅₈Hf₄₂ oxynitride with 30% N", "nominal_atomic_percent": {"Hf": 16.89, "La": 23.32, "N": 17.94, "O": 41.85}, "how_its_cells_were_made": "The learned potential PET-MAD-S 1.6 cooled 6 melts of about 100 atoms (starting temperature 4400 to 4500 K) at 98 to 99 K/ps, with its pressure corrected to DFT's, to 45% of their starting temperature, and then to 300 K in a few ps. VASP, in r²SCAN+rVV10 without spin, then relaxed each glass's atoms and volume at 0 K. Springs kept the hot anions from pairing. So fast a quench leaves more disorder than a real glass has, and the composition may really crystallise or unmix.", "cell": "Number 3 of 6. One cell's values scatter about the glass's.", "atoms_in_the_cell": {"Hf": 17, "La": 22, "N": 18, "O": 40}, "structure": {"method": "A learned potential's quench, last relaxed in r²SCAN+rVV10 by our DFT code.", "cubic_cell_side_angstrom": 11.476, "positions_angstrom": {"Hf": [[10.61, 3.17, 6.58], [1.83, 10.73, 3.38], [4.64, 7.89, 4.21], [7.4, 7.06, 1.83], [7.72, 7.53, 9.34], [0.85, 3.11, 9.91], [7.76, 1.85, 4.63], [4.59, 7.01, 7.25], [10.82, 9.41, 8.65], [7.78, 10.06, 3.68], [2.1, 5.31, 4.66], [3.44, 7.45, 1.45], [1.19, 2.53, 4.36], [3.48, 4.02, 7.3], [4.75, 10.5, 5.78], [4.63, 1.96, 5.0], [3.34, 2.37, 1.62]], "La": [[6.83, 1.75, 0.79], [7.86, 7.16, 5.85], [1.54, 8.22, 6.22], [0.84, 4.65, 1.32], [9.03, 4.89, 11.33], [4.82, 1.6, 9.43], [10.41, 5.89, 8.21], [7.29, 3.89, 7.58], [7.59, 10.26, 7.56], [9.48, 1.56, 9.54], [5.44, 4.97, 10.68], [1.8, 7.23, 10.26], [4.87, 10.36, 1.77], [1.98, 0.72, 7.63], [5.67, 4.77, 3.32], [11.3, 8.08, 2.62], [10.3, 1.41, 1.95], [9.72, 4.73, 3.86], [10.58, 11.26, 5.61], [1.6, 11.07, 11.28], [8.71, 9.79, 0.19], [4.74, 9.56, 9.67]], "N": [[5.5, 7.66, 2.12], [3.39, 9.04, 0.17], [9.2, 5.15, 6.31], [0.37, 4.2, 5.2], [2.47, 3.63, 2.9], [3.85, 8.66, 6.01], [7.03, 2.63, 9.86], [8.05, 7.46, 11.43], [5.93, 9.5, 4.33], [8.87, 2.07, 6.26], [9.26, 8.17, 8.21], [6.34, 7.92, 7.81], [10.69, 3.44, 8.57], [2.8, 5.86, 6.48], [2.56, 3.03, 8.76], [8.13, 5.53, 9.23], [0.42, 1.63, 6.18], [3.33, 0.27, 4.97]], "O": [[0.58, 9.61, 4.51], [7.72, 6.08, 3.64], [11.18, 9.53, 10.58], [5.33, 0.23, 11.33], [10.21, 5.87, 1.85], [5.03, 5.06, 8.16], [0.47, 1.08, 9.67], [8.66, 9.48, 5.47], [3.05, 3.28, 5.38], [1.4, 7.06, 1.29], [8.92, 0.66, 0.14], [0.58, 10.23, 1.83], [0.47, 0.74, 3.63], [3.13, 9.03, 3.11], [8.7, 8.65, 2.55], [10.51, 3.04, 0.04], [3.1, 11.24, 9.51], [8.38, 2.77, 2.89], [7.15, 10.87, 1.9], [0.64, 10.23, 7.28], [3.56, 6.24, 3.4], [6.91, 5.05, 1.17], [1.82, 2.55, 0.25], [8.93, 0.26, 3.85], [9.64, 11.05, 8.19], [4.71, 3.05, 0.26], [0.61, 5.17, 10.4], [3.61, 6.0, 0.06], [7.27, 9.71, 9.85], [3.54, 7.72, 8.81], [0.52, 7.72, 8.34], [5.04, 2.19, 2.95], [11.26, 3.17, 2.88], [2.89, 0.37, 1.88], [0.8, 6.8, 4.33], [6.36, 3.34, 5.02], [4.83, 2.43, 7.07], [5.28, 10.99, 7.68], [5.57, 6.46, 5.35], [6.24, 0.59, 5.18]]}}, "density": {"method": "The volume that VASP's r²SCAN+rVV10 gave after the learned potential's quench.", "known_error": "It was 4% from the measured density (root mean square) in 45 oxide glasses and dense films.", "g_per_cm3": 7.67}, "thermal_conductivity": {"method": "Calculated by the harmonic theory of Allen and Feldman, in r²SCAN+rVV10 without spin, by our plane-wave PAW DFT code. That relaxed the cell's atoms again at its volume, to 0.003 eV/Å, and found its force constants by perturbation theory, at 500 eV and Γ. They were interpolated to 4×4×4 wavevectors, with the long-ranged forces of the Born charges. A mode's diffusivity sums its couplings to the others by the heat flux, and we gave that sum's delta function a Gaussian's standard deviation of 0.9 meV, which is four spacings of the lower half of the modes. The modes have Bose–Einstein statistics, and the structure is frozen at every temperature. Anharmonicity, the long free paths of sound waves, any electrons' heat and a film's interfaces are left out.", "known_error": "It usually reads low, and it failed its check on films. For about 55 bulk oxide glasses at room temperature, it gave a median 0.8 of the measured value, and 0.65 to 1.1 for eight in ten. About a quarter of those were measured as diffusivities, which we multiplied by our own heat capacities. For 19 oxide and nitride films the median was 0.8 too, but that range was 0.5 to 1.6, and it predicted the changes between one laboratory's films no better than assuming none. In–Zn and In–Ga–Zn oxides read 0.45 to 0.75, and no oxide of Hf or Zr could be checked. Other temperatures are nearly unchecked, and the cold values can be much lower still, as Si₃N₄'s was at 100 K.", "at_300_k_w_per_m_k": 0.764, "along_x_y_and_z_at_300_k_w_per_m_k": [0.71, 0.781, 0.802], "by_temperature_w_per_m_k": {"100 K": 0.433, "150 K": 0.568, "200 K": 0.661, "250 K": 0.722, "300 K": 0.764, "400 K": 0.814, "500 K": 0.84, "600 K": 0.856}}, "dielectric_response": {"method": "Perturbation theory in r²SCAN+rVV10 by our DFT code, on a shifted 2×2×2 mesh, with the ions' part from the harmonic modes at Γ. One soft mode can dominate that part in a cell.", "known_error": "These weren't themselves checked against measurements. In 356 oxide cells both constants were a median 2% above those of a method in VASP, whose static constant erred by about 25% against measured oxides. That one was 1.6 to 1.8 times too high for five of nine films with much La or Zr, and only 0.4 to 0.6 of the four highest measured constants, those of Nb₂O₅, SrTa₂O₆, LaLuO₃ and a bismuth borate.", "electronic_dielectric_constant": 5.23, "static_dielectric_constant": 28.3, "mean_born_charges_e": {"Hf": 4.54, "La": 4.15, "N": -3.26, "O": -2.75}}, "run_times": ["r²SCAN+rVV10 relaxation, perturbation theory with a field and Allen–Feldman sums in our DFT code (97 atoms): 1,035 s on 16 vCPUs (AMD EPYC)."]}